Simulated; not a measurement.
{"formula": "C19H18O", "space_group": "C2", "property": "relaxed structure and formation energy", "method": {"name": "r²SCAN+rVV10", "program": "dft", "known_error": "On molecular and organic crystals with hydrogen in our tests, none with a Hubbard U, it put 14 formation energies 0.1 eV per atom below their measured enthalpies, and made volumes 5% too small, on average. Its competing phases and elements may have used any of our builds. Put on one zero, their energies agreed within 0.13 meV per atom in nine of ten, but about one magnetic run in fifty ended in another state."}, "notes": ["DFT took every step of the relaxation. No distortion of lower symmetry was looked for, except any that an order of spins or orbitals brings, so the crystal may be unstable against one.", "The hull is built from a list of measured and predicted phases of these elements, in the same method. Most of those were relaxed by a learned potential and then loosely by DFT, which in a few left the potential's cell as it was.", "The formation energy leaves out zero-point energy, which matters with so much hydrogen.", "The cohesive energy is relative to free atoms, and not to free molecules.", "An organic compound can lie far above the hull and still keep, since its bonds change only over high barriers.", "The groups are judged by their atoms' distances, and leave out bonds to metals.", "A label such as C1 counts that element's sites, in the structure's order.", "The formation energy is relative to graphite, H₂ molecules and O₂ molecules.", "Our list of phases has no other structure of this formula, so none was compared.", "In a crystal of molecules, the gap in r²SCAN+rVV10 was typically 35 to 45% narrower than by G₀W₀ in our tests."], "caution": "Some of these results are doubtful; see the notes after them.", "values": {"formation_energy_eV_per_atom": -0.053, "energy_above_hull_meV_per_atom": 167, "cohesive_energy_eV_per_atom": 5.09, "band_gap_eV": 2.73, "gap_is_direct": true, "least_direct_gap_eV": 2.73, "density_g_per_cm3": 1.31, "volume_Å3_per_atom": 8.78, "magnetic_order": "none", "covalent_groups_of_non_metals_per_formula_unit": {"C19H18O": 1}, "dimensions_of_bonding": 0, "is_polar": true, "nearest_neighbours_Å": {"C–H": 1.08, "C–O": 1.24, "C–C": 1.35}, "neighbours": {"C1": "1 O at 1.24 Å and 2 C at 1.49 Å", "C2, C3, C5, C7, C8 and C9": "1 H at 1.08 to 1.09 Å and 2 C at 1.35 to 1.46 Å (C–C–C 120 to 129°)", "C4 and C6": "3 C at 1.35 to 1.49 Å", "C10": "3 H (2 at 1.09 and 1 at 1.10 Å) and 1 C at 1.49 Å", "H1, H2, H3, H4, H5, H6, H7, H8 and H9": "1 C at 1.08 to 1.10 Å", "O": "1 C at 1.24 Å"}, "lowest_mixture_of_other_formulas": [{"formula": "CH4", "space_group": "I-43m", "share_of_atoms": 0.526, "formation_energy_eV_per_atom": -0.258, "structure_is_from": "the Materials Project"}, {"formula": "C", "share_of_atoms": 0.395}, {"formula": "H2O", "space_group": "R-3", "share_of_atoms": 0.079, "formation_energy_eV_per_atom": -1.067, "structure_is_from": "the Materials Project"}], "energy_above_that_mixture_meV_per_atom": 167}, "measured": ["Measured at 296 K: a = 10.536 Å, b = 6.525 Å, c = 10.666 Å and β = 97.79° (Acta Crystallographica E, 2004; COD 2204077). The relaxed volume is 8.1% smaller. In the measured cell, the relaxed fractional coordinates put the farthest atom 0.55 Å from its measured place.", "Measured: volume 9.56 Å³/atom (296 K, diffraction)."], "structure": {"cell": {"a": 10.397, "b": 6.24, "c": 10.468, "beta": 100.61}, "sites": [["C", "2a", 0, 0, 0], ["C", "4c", 0.0855, 0.6939, 0.1358], ["C", "4c", 0.1166, 0.4251, 0.3092], ["C", "4c", 0.1103, 0.8828, 0.0814], ["C", "4c", 0.1135, 0.928, 0.6693], ["C", "4c", 0.1732, 0.5629, 0.2287], ["C", "4c", 0.1933, 0.296, 0.4007], ["C", "4c", 0.1711, 0.7973, 0.5882], ["C", "4c", 0.19, 0.0602, 0.7596], ["C", "4c", 0.2375, 0.0006, 0.1112], ["H", "4c", 0.0108, 0.4221, 0.2993], ["H", "4c", 0.014, 0.6343, 0.8862], ["H", "4c", 0.0082, 0.9264, 0.6635], ["H", "4c", 0.1482, 0.193, 0.4633], ["H", "4c", 0.112, 0.6939, 0.5175], ["H", "4c", 0.1434, 0.1558, 0.8242], ["H", "4c", 0.2206, 0.1711, 0.0937], ["H", "4c", 0.1947, 0.4447, 0.9503], ["H", "4c", 0.2152, 0.4786, 0.7877], ["O", "2a", 0, 0.1979, 0]], "relaxed_in": "r²SCAN+rVV10", "before_relaxation": {"source": "a measured one from the Crystallography Open Database", "space_group": "C2", "cell": {"a": 10.536, "b": 6.525, "c": 10.666, "beta": 97.79}, "sites": [["C", "2a", 0, 0, 0], ["C", "4c", 0.0746, 0.7084, 0.136], ["C", "4c", 0.0936, 0.462, 0.3113], ["C", "4c", 0.1019, 0.8884, 0.0852], ["C", "4c", 0.1433, 0.9529, 0.6659], ["C", "4c", 0.1549, 0.5841, 0.2308], ["C", "4c", 0.1622, 0.3428, 0.403], ["C", "4c", 0.2056, 0.8382, 0.5852], ["C", "4c", 0.2113, 0.0762, 0.7572], ["C", "4c", 0.225, 0.0061, 0.1172], ["H", "4c", 0.0007, 0.4584, 0.3013], ["H", "4c", 0.0097, 0.6533, 0.8931], ["H", "4c", 0.0507, 0.9457, 0.659], ["H", "4c", 0.1173, 0.2642, 0.4605], ["H", "4c", 0.1584, 0.7544, 0.5196], ["H", "4c", 0.1668, 0.1579, 0.8135], ["H", "4c", 0.2058, 0.1514, 0.1174], ["H", "4c", 0.2176, 0.4784, 0.9447], ["H", "4c", 0.2343, 0.4652, 0.7995], ["O", "2a", 0, 0.1864, 0]]}}, "notes_on_the_results": {"notes": ["The crystal's relaxation moved far from the starting structure.", "Its volume ends 8% smaller than in the measured structure from which it began. The calculation leaves out thermal and zero-point expansion.", "The strongest bonds, judged by their lengths, form separate C₁₉H₁₈O groups, and the shortest contact between those is H–H at 2.22 Å. Between atoms other than H it is C–O at 3.45 Å.", "Started from a learned potential's guess instead, DFT ends with 26 of the 38 atoms over 0.15 Å from the places that are given, by up to 0.56 Å for H, in a cell that is strained by up to 6%. That is 5 meV lower for all 38 atoms together.", "No moments survive from a start with parallel spins.", "The band gap is direct, at the zone-boundary point k = (1, 0, 0). Here k is in the reciprocal axes of the conventional cell."]}, "run_times": {"relaxation_and_ground_state": ["The learned potential PET-MAD, first guess at the structure, which DFT may not use (38 atoms): 23 s on 4 vCPUs (AMD EPYC).", "r²SCAN+rVV10 single point, 2 runs (38 atoms, 30 k-points, spin-polarised): 11 s each on 16 vCPUs (AMD EPYC).", "r²SCAN+rVV10 relaxation, 7 runs (38 atoms): from 7 s (30 k-points, 2 steps) to 19 s (30 k-points, 12 steps) on 16 vCPUs (AMD EPYC), summing to 86 s.", "r²SCAN+rVV10 single point with band energies, 2 runs (38 atoms, 30 k-points): 5 s (bands at 6 k-points) and 15 s (bands at 77 k-points) on 16 vCPUs.", "Together these used 36 vCPU-minutes."]}}